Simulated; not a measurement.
{"formula": "SmAu2Al2", "space_group": "P4/nmm", "property": "surface energy and work function", "of": {"face": "(1 0 0)", "termination": "SmAu2Al2, with SmAu2Al2 at 2.18 Å beneath it as cut"}, "method": {"name": "r²SCAN on a slab", "program": "our DFT code", "known_error": "In our r²SCAN tests, work functions were 0.2 eV too low on average and up to 0.7 (37 faces of 16 crystals), and five elements' mean surface energies within 21% of measurement; compounds' are untested."}, "notes": ["The surface stress is rough: in our test on one face of a metal, it went from 0.8 to 1.9 N/m with the mesh and the thickness.", "The cut breaks 13.2 Sm–Al (3.32 to 3.41 Å), 13.2 Sm–Au (3.32 to 3.40 Å), 8.8 Au–Al (2.57 to 2.58 Å), 4.4 Al–Al (3.08 Å) and 4.4 Au–Au (3.08 Å) bonds per nm², for the two new faces together.", "The slab is bare and stoichiometric. A learned potential (PET-OMat) chose its cut and starting positions, from which r²SCAN relaxed it. A reconstruction may have been missed, and no other thickness was tried.", "The values leave out spin–orbit coupling.", "The remaining notes are on the crystal's structure and ground state.", "Sm is calculated as trivalent, with its 4f electrons held in the core, so their moment and levels are left out. Its PAW file is pslibrary's, regenerated with an added f projector that was set by agreement with VASP.", "The ground state's values with spin–orbit coupling are our DFT code's without it, plus the changes that VASP finds in r²SCAN, since our DFT code can't add it with our PAW files that hold 4f electrons in the core."], "structure": {"origin_choice": 2, "cell": {"a": 4.357, "c": 10.449}, "sites": [["Sm", "2c", 0.25, 0.25, 0.2492], ["Au", "2a", 0.75, 0.25, 0], ["Au", "2c", 0.25, 0.25, 0.6316], ["Al", "2b", 0.75, 0.25, 0.5], ["Al", "2c", 0.25, 0.25, 0.8688]], "relaxed_in": "r²SCAN", "starting_structure": "a calculated one from the Materials Project", "slab": {"atoms": 30, "thickness_A": 13.1, "surface_cell": {"a": 4.36, "b": 10.45, "gamma": 90.0}}}, "values": {"surface_energy_J_per_m2": 1.38, "work_function_eV": 4.23, "tensile_surface_stress_averaged_over_directions_N_per_m": 1.6, "outer_atoms_move_out_from_slab_middle_A": {"Sm": -0.19, "Au": -0.06, "Al": 0.1}}, "ground_state": {"method": "r²SCAN", "program": "our DFT code", "energy_above_hull_meV_per_atom": 0, "magnetic_order_without_4f_moments": "none"}, "run_times": {"this_property": ["The learned potential PET-OMat, first guess at the structure, which DFT may not use (10 atoms): 14 s on 4 vCPUs (AMD EPYC).", "The learned potential PET-OMat, screening and relaxations of candidate slabs, 3 runs (at most 112 atoms): from 30 s (1 face) to 7.2 min (13 faces) on 16 vCPUs, summing to 8.2 min.", "Our DFT code, r²SCAN relaxation in a fixed cell, 4 runs (cell with vacuum): from 19 s (20 atoms, 81 k-points, 4 steps) to 48 s (40 atoms, 18 k-points, 7 steps) on 16 vCPUs (AMD EPYC), summing to 2.1 min.", "Our DFT code, r²SCAN single point, 7 runs: from 9 s (10 atoms, 1,183 k-points) to 46 s (40 atoms, 45 k-points, cell with vacuum) on 16 vCPUs (AMD EPYC), summing to 2.8 min.", "Together these used 3.5 vCPU-hours.", "These runs were for 4 cuts of its faces together."]}}